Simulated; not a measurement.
{"formula": "La4Co2Ni", "space_group": "I-42d", "property": "optical response and colour of a metal", "method": {"name": "r²SCAN", "program": "dft", "known_error": "In our tests on 21 metals, its reflectance near 633 nm missed the measured one by 4 percentage points in the median, but by 19 to 28 in copper, TiN and AuAl₂, and in an earlier test by 38 in VN."}, "notes": ["The spectrum is that of independent particles, without local fields or spin–orbit coupling. The free electrons' damping isn't calculated, but taken as 0.1 eV. The transitions between bands are smeared by 0.1 eV, and their lifetimes, which would smooth peaks and dips, are left out.", "A reflectance is a flat surface's at normal incidence, and the colour is that of its mirror reflection in daylight. They and ε are means over polarisations. The film is free-standing and has that mean ε, and the sunlight is AM1.5G. The sphere is far smaller than the wavelength, and a value for a range is a mean over photon energy.", "r²SCAN misplaces the f levels of La, so the transitions from or to them are unreliable.", "The lowest plasmon is taken as the first energy at which ε₁ rises through zero with an ε₂ under 2, or under 5 if that zero is sharp. The strongest peak of energy loss can lie far higher. Over 8 eV ε₁ often grazes zero, so the plasmon can be many eV wide, and another zero could have counted. Its energy hasn't been tested against measurement.", "The remaining notes are on the crystal's structure and ground state.", "r²SCAN puts the magnetic metals Cr, Fe and Co too low in energy beside many of their compounds, so one that has been made can seem unstable, most of all where that element is among its competing phases."], "values": {"unscreened_plasma_energy_of_free_electrons_eV": 1.59, "least_unscreened_plasma_energy_over_polarisations_eV": 1.35, "polarisation_of_plasmon_and_onset": "across c", "lowest_plasmon_eV": 10.28, "interband_onset_eV": null, "reflectance_percent": {"450 nm": 61, "550 nm": 61, "633 nm": 65, "650 nm": 66}, "permittivity_at_633_nm": {"ε1": -9.2, "ε2": 28}, "interband_ε2": {"0.5 eV": 81, "0.75 eV": 59, "1 eV": 41, "1.25 eV": 44, "1.5 eV": 44, "2 eV": 27, "3 eV": 15, "5 eV": 5.3}, "plasmonic_quality_−ε1/ε2_at_633_nm": 0.32, "colour_CIELAB": {"L*": 83, "a*": 3, "b*": 1, "C*": 3}, "sunlight_absorbed_by_an_opaque_piece_percent": 37, "daylight_through_a_10_nm_film_percent": 18, "width_of_hyperbolic_range_eV": 0.0, "absorption_of_a_small_sphere_in_water_um2_per_um3": {"400 to 700 nm": 13, "700 to 1350 nm": 3.2}, "mean_interband_ε2_from_800_to_2500_nm": 51}, "structure": {"cell": {"a": 8.901, "c": 8.51}, "sites": [["La", "16e", 0.0531, 0.1974, 0.3313], ["Co", "8d", 0.3663, 0.25, 0.125], ["Ni", "4a", 0, 0, 0]], "relaxed_in": "r²SCAN", "starting_structure": "a calculated one from the Alexandria database"}, "ground_state": {"method": "r²SCAN", "program": "dft", "energy_above_hull_meV_per_atom": 134, "magnetic_order": "none"}, "notes_on_the_results": {"notes": ["The free electrons' plasma energy is 1.59 eV (1.7 across c and 1.4 along c). The plasmon is given for light polarised across c, where the crystal conducts best. With the transitions between bands, the lowest plasmon lies at 10.28 eV, where that polarisation's ε₁ rises through zero and ε₂, with the free electrons' part, is 0.94.", "For light polarised across c, the ε₂ of the transitions between bands is already over 1 at 0.3 eV, the lowest energy that is looked at, so no onset is given. A clear window, in which it stays under 1 just above the plasmon, is looked for only where the plasmon lies under 5 eV.", "At 633 nm, depending on the polarisation, it reflects 64% across c and 68% along c, a contrast of 5 points by the unrounded values.", "The absorption of a small sphere of it in water has no strong, clear peak between 0.5 and 5 eV, but rises to 95 μm² per μm³ by 5 eV. The sphere's plasmon needs ε₁ near −3.5 and a small ε₂.", "From 1.46 eV to 1.68 eV, ε₁ is negative for one polarisation and positive for another. But to count as hyperbolic it has to be larger in size than ε₂ in both, and no such range is 0.05 eV wide. Within that stretch it comes nearest at 1.62 eV, where ε is −4.0 + 37i across c and 5.7 + 52i along c."]}, "run_times": {"this_property": ["r²SCAN single point with independent-particle optics (14 atoms, 192 k-points, 318 bands, k·p interpolation between the k-points): 7.7 min on 4 vCPUs (Intel Xeon)."]}}